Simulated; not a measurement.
{"formula": "SrCa2Cu", "space_group": "Cmcm", "property": "orbital make-up of the electronic states", "method": {"name": "r²SCAN, with Löwdin's projections of the states", "program": "our DFT code", "known_error": "In our tests on 61 crystals, our DFT code and VASP agreed within 0.05 eV on a centre and 1 point on a share nine times in ten, but another choice of orbitals often changes a share by 10 to 60% of itself, and typically moves a centre by 0.1 eV, or by 0.3 for an early metal's d and 0.7 for a metal's p."}, "notes": ["Our DFT code projects the states on free atoms' orbitals, made orthogonal by Löwdin's method, and our own script averages over energy, so counts and shares are approximate.", "A shell's centre is the mean energy of the middle 80% of its filled states, over all its element's atoms, and its marks are the means around their 10% and 90% points. Its count includes its share of the bonds, so a formally empty shell has one too.", "Energies are from the Fermi level, and states are counted down to −12 eV. A shell may have gaps between its marks, so its centre is a mean and needn't be a level. Weight in a distant band can pull a mark far out, and the centre too.", "Densities of states are of both spins, and are converged to about 5%, except beside narrow peaks and in dips. Those at the Fermi level are averaged over about 0.1 eV, so beside a steep edge they take in its tail.", "The rest of the states lies in shells that aren't named, such as most elements' outer s, or in no orbital, as between the atoms. Most metals' empty p shells aren't projected on, so their neighbours' counts and shares take in part of that weight.", "The empty d shells of Sr and Ca are projected on for the shares, and not for the counts.", "The d shells of Sr and Ca are wide enough to take in part of the neighbours' states, so their weight at the Fermi level can be too high."], "values": {"filled_shells": {"Cu 3d": {"electrons_per_atom": 9.9, "centre_eV": -2.9, "lower_mark_eV": -3.0, "upper_mark_eV": -2.8}}, "states_at_the_fermi_level_per_eV_per_atom": 0.92, "mean_states_per_eV_per_atom_in_ranges_from_the_fermi_level": {"−1.5 to 0 eV": 0.55, "−0.3 to 0 eV": 0.73, "0 to 0.3 eV": 1.12, "0 to 1.5 eV": 1.21}, "shares_at_the_fermi_level_percent": {"Ca 3d": 33, "Sr 4d": 26, "Cu 3d": 1, "the rest": 39}, "states_at_the_fermi_level_per_eV_per_atom_of_its_element": {"Sr 4d": 0.96, "Ca 3d": 0.61, "Cu 3d": 0.045}}, "structure": {"cell": {"a": 4.144, "b": 13.435, "c": 10.193}, "sites": [["Sr", "4c", 0, 0.0786, 0.25], ["Ca", "8f", 0, 0.3511, 0.0697], ["Cu", "4c", 0, 0.7566, 0.25]], "relaxed_in": "r²SCAN", "starting_structure": "a calculated one from the Alexandria database"}, "ground_state": {"method": "r²SCAN", "program": "our DFT code", "energy_above_hull_meV_per_atom": 61, "magnetic_order": "none"}, "notes_on_the_results": {"notes": ["Within 1.5 eV of the Fermi level the density of states, per eV and atom and averaged over about 0.1 eV, is highest (1.39) at +0.70 eV. Within 1.5 eV of the Fermi level it is lowest (0.32) at −1.20 eV."]}, "run_times": {"this_property": ["Our DFT code, r²SCAN single point with density of states, 2 runs (8 atoms, 324 k-points, 2,023-point k-mesh for the density of states): 48 to 70 s each on 16 vCPUs (Intel Xeon).", "Of these, the runs added for the analysis of the shells (methods run: r²SCAN) used 13 vCPU-minutes.", "Of these, the runs added for the analysis of the Fermi level (methods run: r²SCAN) used 19 vCPU-minutes.", "A calculation may also rest on runs that weren't added for it."]}}